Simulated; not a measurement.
{"formula": "Ba2Y(CO3)2F3", "space_group": "Pbcn", "property": "point defect", "of": {"defect": "K on Ba's site"}, "method": {"name": "r²SCAN supercell at one k-point, searched from several starting structures in PBEsol, corrected for its size, and set against HSE06's band edges", "program": "VASP 6.6.1, with our DFT code for the band edges and the permittivity, and pydefect 0.10.1 for the correction", "known_error": "Twenty-four acceptors' levels were 0.26 eV from measured ones on average, and mostly too deep, and localised holes were up to 0.8 eV too deep; formation energies were 0.5 eV off for Schottky and Frenkel pairs, nearly all in halides, and a like calculation of neutral oxygen vacancies was 0.8 eV off."}, "notes": ["Charges from +1 to −1 were calculated, in a supercell of 112 atoms whose images lie 11.7 Å apart. There, at one mean-value k-point, away from Γ, VASP relaxed eight defect structures with PBEsol, and then, with r²SCAN, the best at each charge that the defect held. A relaxation stops, often at its first step in the second functional, once it is predicted to gain under 4 meV more in the first or 8 meV in the second, and that gain is counted. One that runs out of steps may have up to 50 meV left. The size correction (after Kumagai and Oba) uses a static permittivity of 7.8 to 9.8 by axis.", "The remaining notes are on the crystal's structure and ground state.", "The gap in r²SCAN is typically 20 to 30% too narrow, by our tests."], "caution": "Some of these results are doubtful; see the notes after them.", "structure": {"cell": {"a": 9.467, "b": 6.96, "c": 11.805}, "sites": [["Ba", "8d", 0.1203, 0.2382, 0.0711], ["Y", "4c", 0, 0.7726, 0.25], ["C", "8d", 0.1943, 0.4795, 0.3204], ["O", "8d", 0.0894, 0.4797, 0.8862], ["O", "8d", 0.1876, 0.4562, 0.7176], ["O", "8d", 0.202, 0.1197, 0.8552], ["F", "4c", 0, 0.1003, 0.25], ["F", "8d", 0.0941, 0.1504, 0.578]], "relaxed_in": "r²SCAN", "starting_structure": "a measured one from the Crystallography Open Database"}, "values": {"host_band_gap_eV": 7.36, "stable_charges": [0, -1], "further_charges_may_be_stable": true, "transition_levels": [{"charges": "0/-1", "above_valence_band_eV": 1.62, "below_conduction_band_eV": 5.75, "kind": "hole localised at the defect"}], "formation_energy_with_fermi_level_at_valence_band_top_eV": {"0": 0.97, "-1": 2.59}, "formation_energy_with_fermi_level_in_mid_gap_eV": -1.09, "growth_for_these_energies": {"favours_the_defect": "most", "chemical_potentials_from_elements_at_0_K_eV": {"K": -3.31, "Ba": -7.12}, "in_equilibrium_with": ["O₂ gas at 1000 K and 1 bar", "solid CO₂ from the Materials Project", "solid K₂C₂O₅ from our own calculations", "solid KY₂F₇ from the Materials Project", "solid KY(CO₃)₂ from the Materials Project"]}, "unpaired_electrons": {"0": 1, "-1": 0}, "capture_of_a_carrier": {"charge_before": 0, "captures": "electron", "zero_phonon_line_eV": 5.75, "relaxation_energy_eV": 1.41, "mean_phonon_energy_meV": 83, "huang_rhys_factor": null, "classical_barrier_to_nonradiative_capture_eV": 3.34, "emission_peak_if_radiative_eV": 4.34, "emission_width_at_300_K_eV": 0.84}}, "ground_state": {"method": "r²SCAN", "program": "our DFT code", "energy_above_hull_meV_per_atom": 0, "magnetic_order": "none"}, "notes_on_the_results": {"notes": ["Aligned by the mean electrostatic potential, HSE06's valence-band top lies 0.88 eV below r²SCAN's, and its conduction-band bottom 0.44 eV above r²SCAN's, whose gap is 6.05 eV with the supercell's settings. Unless it is said below, a deep level stays put while those edges move, so its depth changes by that edge's shift.", "At the level (0/−1) the hole is localised on and around one O (one with 1 Ba, 1 C, 1 K and 1 Y neighbours). Its energy is taken from the orbital that it empties, in the distorted cell with that orbital filled, since r²SCAN would spread it out, and moves with the valence-band top from r²SCAN to HSE06. It isn't known whether the defect can turn positive, since no starting structure put a second hole into the first one's distortion.", "At a charge of −1, it has 4 F at 2.63 to 2.91 Å and 5 O at 2.82 to 2.92 Å, where Ba had 4 F at 2.58 to 2.81 Å and 5 O at 2.77 to 2.85 Å. At a charge of 0 the defect has the localised hole. 58% of its orbital is on one O, with 36% in all on two more O nearby. The first O's bond to C, of 1.29 Å, hardly changes, its bond to Y, of 2.49 Å, lengthens by 0.45 Å, its bond to Ba, of 2.80 Å, lengthens by 0.06 Å, and its bond to K, of 2.82 Å, lengthens by 0.04 Å. The O moves 0.25 Å relative to those neighbours.", "At a charge of 0 the defect can capture an electron from the conduction-band bottom, which frees 5.75 eV. The atoms then move, by 4.7 amu^½ Å in mass-weighted distance, and give 1.41 eV to phonons, so the emission peaks at 4.34 eV. Of that relaxation, 0.39 eV is the correction for the cell's size, mostly for the ions' polarisation beyond it. The motion and its forces are only those within the cell. By the forces that set off that motion, the phonons' mean energy is 83 meV, and so the Huang–Rhys factor is 17. That makes the band 0.81 eV wide at half its height in the cold, and 0.84 eV at 300 K. The two states' parabolas cross 3.3 eV up, which is the classical barrier to capture without light. Any error in HSE06's gap passes into these energies. Stiff modes rule the phonons' mean energy, and far softer ones the atoms' motion, so that Huang–Rhys factor can't be trusted. The electron is taken from its band's edge, though by this method it first traps itself in this crystal, by 1.87 eV, which would lower the zero-phonon line by as much. In our tests in GaN, this method's emission peaks were 0.15 to 0.9 eV too low.", "By this method a hole also traps itself in the perfect crystal, by 1.07 eV, so no more than the rest of its depth binds it to the defect.", "F₂ and O₂ are taken as no richer than at 1000 K and 1 bar, and all else is at 0 K. With the Fermi level less than 4.77 eV below the conduction-band bottom its energy is below zero, so it would form until it had pushed the Fermi level back.", "Only the nearest neighbours are listed, so longer bonds may be left out. HSE06 often makes so wide a gap too narrow, by a few tenths of an eV or, in the widest, by over 2 eV, so levels may lie further from one edge or both than is given, and one just inside the true gap may be missed. The edges' error also passes into the formation energies of charged states, and of those with a shallow or localised carrier."]}, "run_times": {"this_property": ["Our DFT code, r²SCAN single point (56 atoms, 12 k-points): 17 s on 4 vCPUs (AMD EPYC 9R45).", "Our DFT code, HSE06 single point with band energies (56 atoms, 8 k-points, bands at 5 k-points): 6.5 min on 32 vCPUs (AMD EPYC).", "Our DFT code, r²SCAN single point with band energies (56 atoms, 45 k-points, bands at 4 k-points): 25 s on 16 vCPUs (AMD EPYC).", "Our DFT code, r²SCAN DFPT Γ-point phonons, permittivity and Born charges with their ground state (56 atoms, 12 k-points, further k-points of its own for the field's response): 4.3 min on 16 vCPUs (AMD EPYC).", "pydefect, finite-size charge corrections, 16 runs: 2 to 5 s each on 4 vCPUs (AMD EPYC), summing to 44 s.", "Its runs, timed or not, include those on the perfect crystal, and any on an element, but not those behind its hull of competing phases."]}}